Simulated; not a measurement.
{"material": "amorphous B₀.₈Ca₀.₂O₁.₄ on 4H-SiC", "family": "amorphous insulators on GaN and silicon carbide", "design": {"channel": "4H-SiC", "host": "B", "guest": "Ca", "share": 0.2, "nitrogen": 0}, "what": "one periodic stack of amorphous B₀.₈Ca₀.₂O₁.₄ and 4H-SiC(0001), with two interfaces", "formula": "Ca10B40C120H24O82Si120", "method": "Quenched from the melt with the learned potential PET-MAD, and partly relaxed in r²SCAN with the channel's inner planes held. The barriers use this stack's line-up, HSE06 edges for the channel, and dielectric-dependent PBE0 edges for the vibrating glass. The channel is two mirrored halves, whose backs are capped with hydrogen and face each other across a gap.", "check_against_measurements": {"summary": "Barriers for holes were compared with 18 photoemission values from three groups, mostly of simple oxides on GaN. A change of insulator within one group's values was 0.63 eV off, against 1.03 eV for predicting no change, but among the metal oxides alone it was hardly better than predicting no change. Barriers for electrons failed the same check (1.6 eV off, no better than no change), and oxynitrides, the interface's own dipole and the other properties are unchecked.", "properties": {"barrier for holes": {"bar": "missed, with an error in a change of 0.63 eV, where 0.5 was allowed and predicting no change gives 1.03", "least_change_taken_as_resolved": "0.65 eV"}}, "failed": {"barrier for electrons": "an error in a change of 1.63 eV, against a bar of 0.50 and 1.60 for predicting no change"}}, "known_limit": "Against 12 measured cases on GaN and SiC, ten of this method's conduction edges were within about 0.8 eV, as often high as low. MgO's was about 3 eV too low, and that of an oxide of Al and Ti 1.5 eV too high. So a change in the barrier for electrons between insulators was no better than predicting none.", "caveats": ["By our own rule, a cell is partly crystallised if its cations' strongest Bragg peak is over half a perfect crystal's. Glassy ones have 0.15 to 0.4 of it, and some lie between.", "The hybrid's gaps of these glasses can miss those of real films by about 2 eV either way. Silica's is 9.9 eV against a measured 8.9 (Afanas'ev and Stesmans, 2000), and MgO's barriers on GaN are 2.3 eV for holes and 0.1 for electrons, against a measured 1.2 and 2.8 (Supardan and colleagues, 2019)."], "quench_ps": 13.8, "partly_crystallised": false, "strongest_bragg_peak_of_the_cations": 0.138, "barriers_ev": {"electrons": 2.462, "holes": 3.025}, "r2scan_gap_at_one_k_point_ev": 2.175, "largest_force_left_ev_angstrom": 0.183, "structure_from_learned_potential": {"lattice_angstrom": [[9.228, 5.328, 0.0], [-9.228, 5.328, 0.0], [0.0, 0.0, 49.458]], "sites_fractional": [["Si", 0.9971, 0.5042, 0.554], ["Si", 0.1712, 0.8359, 0.5535], ["Si", 0.9985, 0.0033, 0.5534], ["Si", 0.1685, 0.3359, 0.5526], ["Si", 0.334, 0.6713, 0.5528], ["Si", 0.3286, 0.1649, 0.5549], ["Si", 0.4936, 0.4996, 0.5548], ["Si", 0.6745, 0.8409, 0.5549], ["Si", 0.4981, 0.9991, 0.5539], ["Si", 0.6652, 0.3364, 0.5533], ["Si", 0.8372, 0.666, 0.554], ["Si", 0.8352, 0.1632, 0.554], ["C", 0.1659, 0.6675, 0.5407], ["C", 0.3346, 0.0021, 0.5407], ["C", 0.165, 0.1681, 0.5407], ["C", 0.3333, 0.5042, 0.5408], ["C", 0.5043, 0.8355, 0.5413], ["C", 0.4966, 0.3346, 0.542], ["C", 0.6665, 0.6668, 0.5438], ["C", 0.8341, 0.0002, 0.5395], ["C", 0.6668, 0.1672, 0.5428], ["C", 0.8315, 0.4998, 0.5401], ["C", 0.0029, 0.8361, 0.5422], ["C", 0.9997, 0.3361, 0.5425], ["Si", 0.1664, 0.6667, 0.5029], ["Si", 0.3335, 0.0004, 0.503], ["Si", 0.1662, 0.1666, 0.503], ["Si", 0.3335, 0.501, 0.5028], ["Si", 0.5012, 0.834, 0.5032], ["Si", 0.4991, 0.3337, 0.5035], ["Si", 0.6664, 0.6665, 0.504], ["Si", 0.8332, 0.9999, 0.5025], ["Si", 0.6663, 0.1663, 0.5036], ["Si", 0.833, 0.5, 0.5027], ["Si", 0.0009, 0.834, 0.5034], ["Si", 0.9997, 0.3337, 0.5035], ["C", 0.1667, 0.5, 0.4906], ["C", 0.3333, 0.8333, 0.4906], ["C", 0.1667, 1.0, 0.4906], ["C", 0.3333, 0.3333, 0.4906], ["C", 0.5, 0.6667, 0.4906], ["C", 0.5, 0.1667, 0.4906], ["C", 0.6667, 0.5, 0.4906], ["C", 0.8333, 0.8333, 0.4906], ["C", 0.6667, 1.0, 0.4906], ["C", 0.8333, 0.3333, 0.4906], ["C", 0.0, 0.6667, 0.4906], ["C", 0.0, 0.1667, 0.4906], ["Si", 0.1667, 0.5, 0.4523], ["Si", 0.3333, 0.8333, 0.4523], ["Si", 0.1667, 1.0, 0.4523], ["Si", 0.3333, 0.3333, 0.4523], ["Si", 0.5, 0.6667, 0.4523], ["Si", 0.5, 0.1667, 0.4523], ["Si", 0.6667, 0.5, 0.4523], ["Si", 0.8333, 0.8333, 0.4523], ["Si", 0.6667, 1.0, 0.4523], ["Si", 0.8333, 0.3333, 0.4523], ["Si", 0.0, 0.6667, 0.4523], ["Si", 0.0, 0.1667, 0.4523], ["C", 0.1667, 0.6667, 0.4395], ["C", 0.3333, 0.0, 0.4395], ["C", 0.1667, 0.1667, 0.4395], ["C", 0.3333, 0.5, 0.4395], ["C", 0.5, 0.8333, 0.4395], ["C", 0.5, 0.3333, 0.4395], ["C", 0.6667, 0.6667, 0.4395], ["C", 0.8333, 0.0, 0.4395], ["C", 0.6667, 0.1667, 0.4395], ["C", 0.8333, 0.5, 0.4395], ["C", 0.0, 0.8333, 0.4395], ["C", 0.0, 0.3333, 0.4395], ["Si", 0.1667, 0.6667, 0.4013], ["Si", 0.3333, 0.0, 0.4013], ["Si", 0.1667, 0.1667, 0.4013], ["Si", 0.3333, 0.5, 0.4013], ["Si", 0.5, 0.8333, 0.4013], ["Si", 0.5, 0.3333, 0.4013], ["Si", 0.6667, 0.6667, 0.4013], ["Si", 0.8333, 0.0, 0.4013], ["Si", 0.6667, 0.1667, 0.4013], ["Si", 0.8333, 0.5, 0.4013], ["Si", 0.0, 0.8333, 0.4013], ["Si", 0.0, 0.3333, 0.4013], ["C", 1.0, 0.5, 0.3887], ["C", 0.1667, 0.8333, 0.3887], ["C", 0.0, 0.0, 0.3887], ["C", 0.1667, 0.3333, 0.3887], ["C", 0.3333, 0.6667, 0.3887], ["C", 0.3333, 0.1667, 0.3887], ["C", 0.5, 0.5, 0.3887], ["C", 0.6667, 0.8333, 0.3887], ["C", 0.5, 1.0, 0.3887], ["C", 0.6667, 0.3333, 0.3887], ["C", 0.8333, 0.6667, 0.3887], ["C", 0.8333, 0.1667, 0.3887], ["Si", 1.0, 0.5, 0.3505], ["Si", 0.1667, 0.8333, 0.3505], ["Si", 0.0, 0.0, 0.3505], ["Si", 0.1667, 0.3333, 0.3505], ["Si", 0.3333, 0.6667, 0.3505], ["Si", 0.3333, 0.1667, 0.3505], ["Si", 0.5, 0.5, 0.3505], ["Si", 0.6667, 0.8333, 0.3505], ["Si", 0.5, 1.0, 0.3505], ["Si", 0.6667, 0.3333, 0.3505], ["Si", 0.8333, 0.6667, 0.3505], ["Si", 0.8333, 0.1667, 0.3505], ["C", 0.1667, 0.6667, 0.3377], ["C", 0.3333, 0.0, 0.3377], ["C", 0.1667, 0.1667, 0.3377], ["C", 0.3333, 0.5, 0.3377], ["C", 0.5, 0.8333, 0.3377], ["C", 0.5, 0.3333, 0.3377], ["C", 0.6667, 0.6667, 0.3377], ["C", 0.8333, 0.0, 0.3377], ["C", 0.6667, 0.1667, 0.3377], ["C", 0.8333, 0.5, 0.3377], ["C", 0.0, 0.8333, 0.3377], ["C", 0.0, 0.3333, 0.3377], ["H", 0.1667, 0.6667, 0.3161], ["H", 0.3333, 0.0, 0.3161], ["H", 0.1667, 0.1667, 0.3161], ["H", 0.3333, 0.5, 0.3161], ["H", 0.5, 0.8333, 0.3161], ["H", 0.5, 0.3333, 0.3161], ["H", 0.6667, 0.6667, 0.3161], ["H", 0.8333, 0.0, 0.3161], ["H", 0.6667, 0.1667, 0.3161], ["H", 0.8333, 0.5, 0.3161], ["H", 0.0, 0.8333, 0.3161], ["H", 0.0, 0.3333, 0.3161], ["Si", 0.9954, 0.4955, 0.0002], ["Si", 0.1631, 0.8331, 0.9996], ["Si", 0.0019, 0.9955, 0.9983], ["Si", 0.1708, 0.3393, 0.0011], ["Si", 0.3304, 0.6617, 0.0005], ["Si", 0.3338, 0.1685, 0.9981], ["Si", 0.5042, 0.498, 0.9997], ["Si", 0.6628, 0.8384, 0.9983], ["Si", 0.4995, 0.9989, 0.0013], ["Si", 0.663, 0.3367, 0.0009], ["Si", 0.8415, 0.6746, 0.9992], ["Si", 0.8375, 0.1734, 0.9999], ["C", 0.1641, 0.6648, 0.0119], ["C", 0.3328, 0.0006, 0.0119], ["C", 0.1657, 0.1674, 0.0113], ["C", 0.339, 0.5014, 0.0133], ["C", 0.4966, 0.831, 0.013], ["C", 0.4975, 0.3324, 0.0137], ["C", 0.6689, 0.6713, 0.0105], ["C", 0.8342, 0.0018, 0.0106], ["C", 0.6673, 0.1691, 0.0124], ["C", 0.8324, 0.5022, 0.0125], ["C", 0.0019, 0.8357, 0.0142], ["C", 0.0025, 0.3352, 0.0137], ["Si", 0.1658, 0.6664, 0.0506], ["Si", 0.3329, 0.0003, 0.0505], ["Si", 0.1663, 0.1663, 0.0502], ["Si", 0.3348, 0.5002, 0.0512], ["Si", 0.4993, 0.8324, 0.0511], ["Si", 0.4991, 0.3329, 0.0512], ["Si", 0.6672, 0.6679, 0.05], ["Si", 0.8338, 0.0001, 0.05], ["Si", 0.6669, 0.1673, 0.0509], ["Si", 0.8334, 0.5009, 0.0508], ["Si", 0.0003, 0.8338, 0.0512], ["Si", 0.0004, 0.3335, 0.0513], ["C", 0.1667, 0.5, 0.0635], ["C", 0.3333, 0.8333, 0.0635], ["C", 0.1667, 1.0, 0.0635], ["C", 0.3333, 0.3333, 0.0635], ["C", 0.5, 0.6667, 0.0635], ["C", 0.5, 0.1667, 0.0635], ["C", 0.6667, 0.5, 0.0635], ["C", 0.8333, 0.8333, 0.0635], ["C", 0.6667, 1.0, 0.0635], ["C", 0.8333, 0.3333, 0.0635], ["C", 0.0, 0.6667, 0.0635], ["C", 0.0, 0.1667, 0.0635], ["Si", 0.1667, 0.5, 0.1018], ["Si", 0.3333, 0.8333, 0.1018], ["Si", 0.1667, 1.0, 0.1018], ["Si", 0.3333, 0.3333, 0.1018], ["Si", 0.5, 0.6667, 0.1018], ["Si", 0.5, 0.1667, 0.1018], ["Si", 0.6667, 0.5, 0.1018], ["Si", 0.8333, 0.8333, 0.1018], ["Si", 0.6667, 1.0, 0.1018], ["Si", 0.8333, 0.3333, 0.1018], ["Si", 0.0, 0.6667, 0.1018], ["Si", 0.0, 0.1667, 0.1018], ["C", 0.1667, 0.6667, 0.1146], ["C", 0.3333, 0.0, 0.1146], ["C", 0.1667, 0.1667, 0.1146], ["C", 0.3333, 0.5, 0.1146], ["C", 0.5, 0.8333, 0.1146], ["C", 0.5, 0.3333, 0.1146], ["C", 0.6667, 0.6667, 0.1146], ["C", 0.8333, 0.0, 0.1146], ["C", 0.6667, 0.1667, 0.1146], ["C", 0.8333, 0.5, 0.1146], ["C", 0.0, 0.8333, 0.1146], ["C", 0.0, 0.3333, 0.1146], ["Si", 0.1667, 0.6667, 0.1527], ["Si", 0.3333, 0.0, 0.1527], ["Si", 0.1667, 0.1667, 0.1527], ["Si", 0.3333, 0.5, 0.1527], ["Si", 0.5, 0.8333, 0.1527], ["Si", 0.5, 0.3333, 0.1527], ["Si", 0.6667, 0.6667, 0.1527], ["Si", 0.8333, 0.0, 0.1527], ["Si", 0.6667, 0.1667, 0.1527], ["Si", 0.8333, 0.5, 0.1527], ["Si", 0.0, 0.8333, 0.1527], ["Si", 0.0, 0.3333, 0.1527], ["C", 1.0, 0.5, 0.1653], ["C", 0.1667, 0.8333, 0.1653], ["C", 0.0, 0.0, 0.1653], ["C", 0.1667, 0.3333, 0.1653], ["C", 0.3333, 0.6667, 0.1653], ["C", 0.3333, 0.1667, 0.1653], ["C", 0.5, 0.5, 0.1653], ["C", 0.6667, 0.8333, 0.1653], ["C", 0.5, 1.0, 0.1653], ["C", 0.6667, 0.3333, 0.1653], ["C", 0.8333, 0.6667, 0.1653], ["C", 0.8333, 0.1667, 0.1653], ["Si", 1.0, 0.5, 0.2036], ["Si", 0.1667, 0.8333, 0.2036], ["Si", 0.0, 0.0, 0.2036], ["Si", 0.1667, 0.3333, 0.2036], ["Si", 0.3333, 0.6667, 0.2036], ["Si", 0.3333, 0.1667, 0.2036], ["Si", 0.5, 0.5, 0.2036], ["Si", 0.6667, 0.8333, 0.2036], ["Si", 0.5, 1.0, 0.2036], ["Si", 0.6667, 0.3333, 0.2036], ["Si", 0.8333, 0.6667, 0.2036], ["Si", 0.8333, 0.1667, 0.2036], ["C", 0.1667, 0.6667, 0.2164], ["C", 0.3333, 0.0, 0.2164], ["C", 0.1667, 0.1667, 0.2164], ["C", 0.3333, 0.5, 0.2164], ["C", 0.5, 0.8333, 0.2164], ["C", 0.5, 0.3333, 0.2164], ["C", 0.6667, 0.6667, 0.2164], ["C", 0.8333, 0.0, 0.2164], ["C", 0.6667, 0.1667, 0.2164], ["C", 0.8333, 0.5, 0.2164], ["C", 0.0, 0.8333, 0.2164], ["C", 0.0, 0.3333, 0.2164], ["H", 0.1667, 0.6667, 0.238], ["H", 0.3333, 0.0, 0.238], ["H", 0.1667, 0.1667, 0.238], ["H", 0.3333, 0.5, 0.238], ["H", 0.5, 0.8333, 0.238], ["H", 0.5, 0.3333, 0.238], ["H", 0.6667, 0.6667, 0.238], ["H", 0.8333, 0.0, 0.238], ["H", 0.6667, 0.1667, 0.238], ["H", 0.8333, 0.5, 0.238], ["H", 0.0, 0.8333, 0.238], ["H", 0.0, 0.3333, 0.238], ["B", 0.1371, 0.7166, 0.87], ["B", 0.7752, 0.9068, 0.74], ["B", 0.083, 0.9267, 0.9092], ["O", 0.1602, 0.6228, 0.8832], ["O", 0.0611, 0.2441, 0.6378], ["O", 0.7306, 0.6478, 0.639], ["O", 0.3446, 0.1261, 0.6556], ["O", 0.882, 0.3375, 0.9266], ["O", 0.7169, 0.9891, 0.746], ["O", 0.8455, 0.1988, 0.9672], ["O", 0.5013, 0.2639, 0.8853], ["O", 0.4574, 0.4962, 0.5885], ["O", 0.2085, 0.3919, 0.7596], ["B", 0.5333, 0.2069, 0.7151], ["B", 0.3588, 0.9378, 0.7237], ["B", 0.7649, 0.6793, 0.8328], ["B", 0.959, 0.8, 0.8672], ["O", 0.4466, 0.5751, 0.7455], ["O", 0.8575, 0.0196, 0.626], ["O", 0.4577, 0.2364, 0.6964], ["B", 0.921, 0.6212, 0.6934], ["O", 0.9076, 0.5762, 0.6273], ["B", 0.2399, 0.5056, 0.9533], ["Ca", 0.4297, 0.0868, 0.9311], ["B", 0.5768, 0.9275, 0.953], ["O", 0.8744, 0.7012, 0.967], ["O", 0.8653, 0.7913, 0.8474], ["O", 0.8761, 0.5428, 0.7175], ["B", 0.9368, 0.519, 0.7816], ["O", 0.9576, 0.3966, 0.7777], ["O", 0.3694, 0.3796, 0.9012], ["O", 0.5801, 0.1376, 0.6582], ["O", 0.2104, 0.0445, 0.9149], ["O", 0.6669, 0.3502, 0.5859], ["B", 0.4861, 0.1749, 0.6468], ["B", 0.5071, 0.8855, 0.9012], ["B", 0.3348, 0.8325, 0.5893], ["O", 0.977, 0.0055, 0.5864], ["O", 0.5681, 0.951, 0.9264], ["O", 0.6833, 0.7605, 0.7302], ["O", 0.9193, 0.9558, 0.7435], ["B", 0.8954, 0.3281, 0.9524], ["O", 0.9776, 0.4653, 0.9673], ["O", 0.6431, 0.8606, 0.9654], ["O", 0.5469, 0.3556, 0.9276], ["O", 0.8417, 0.1345, 0.586], ["B", 0.3865, 0.6795, 0.8158], ["O", 0.8986, 0.3297, 0.717], ["O", 0.3412, 0.1777, 0.9657], ["O", 0.0055, 0.8138, 0.9272], ["O", 0.0187, 0.9154, 0.884], ["B", 0.2602, 0.6461, 0.6559], ["B", 0.3368, 0.179, 0.6811], ["O", 0.2047, 0.8318, 0.5867], ["O", 0.6695, 0.5985, 0.7626], ["O", 0.1873, 0.7128, 0.667], ["O", 0.329, 0.8456, 0.7437], ["O", 0.474, 0.0801, 0.7291], ["O", 0.7619, 0.6954, 0.8051], ["O", 0.0233, 0.6519, 0.7735], ["O", 0.2952, 0.9121, 0.6985], ["O", 0.3097, 0.1555, 0.5867], ["B", 0.8228, 0.6054, 0.6451], ["O", 0.1862, 0.3704, 0.9681], ["O", 0.5073, 0.9883, 0.968], ["O", 0.2433, 0.8431, 0.8578], ["O", 0.0102, 0.9687, 0.9657], ["O", 0.1604, 0.4917, 0.653], ["Ca", 0.2172, 0.617, 0.7582], ["B", 0.4711, 0.3449, 0.9036], ["B", 0.9119, 0.1483, 0.6399], ["Ca", 0.1646, 0.1053, 0.6199], ["O", 0.7412, 0.2585, 0.6218], ["O", 0.3651, 0.6039, 0.8364], ["B", 0.0527, 0.3974, 0.7119], ["Ca", 0.9479, 0.1898, 0.7539], ["Ca", 0.0282, 0.5723, 0.9214], ["O", 0.6636, 0.5509, 0.8446], ["O", 0.4653, 0.31, 0.839], ["O", 0.1397, 0.83, 0.967], ["O", 0.9849, 0.5218, 0.5867], ["O", 0.6483, 0.3481, 0.9679], ["O", 0.6695, 0.3124, 0.7214], ["O", 0.2125, 0.4955, 0.9274], ["O", 0.8582, 0.6579, 0.5864], ["O", 0.3371, 0.7031, 0.5862], ["O", 0.3163, 0.6366, 0.9674], ["B", 0.9165, 0.5858, 0.6002], ["O", 0.4184, 0.0819, 0.8516], ["B", 0.6445, 0.2914, 0.6107], ["Ca", 0.9242, 0.7492, 0.7463], ["O", 0.4062, 0.7527, 0.7942], ["B", 0.8069, 0.3186, 0.7873], ["B", 0.1789, 0.7899, 0.6877], ["O", 0.9957, 0.6929, 0.869], ["B", 0.367, 0.9583, 0.867], ["O", 0.7085, 0.8697, 0.5879], ["B", 0.2064, 0.2794, 0.7051], ["B", 0.5934, 0.6426, 0.7454], ["B", 0.3197, 0.4194, 0.6], ["B", 0.814, 0.3924, 0.7184], ["O", 0.3228, 0.3576, 0.721], ["O", 0.0417, 0.7579, 0.6971], ["O", 0.5419, 0.4676, 0.8022], ["O", 0.7231, 0.1803, 0.7866], ["B", 0.845, 0.0093, 0.5967], ["O", 0.5239, 0.2648, 0.6251], ["O", 0.515, 0.4797, 0.9663], ["Ca", 0.5734, 0.7052, 0.6259], ["O", 0.5112, 0.7785, 0.8903], ["Ca", 0.1991, 0.2299, 0.9336], ["Ca", 0.3341, 0.561, 0.8838], ["B", 0.3213, 0.4355, 0.7436], ["B", 0.4626, 0.2208, 0.8591], ["B", 0.0072, 0.8296, 0.9563], ["O", 0.3939, 0.7098, 0.6472], ["O", 0.8216, 0.1699, 0.6566], ["B", 0.5641, 0.3944, 0.9544], ["O", 0.3044, 0.417, 0.6275], ["O", 0.0786, 0.2808, 0.7062], ["B", 0.5559, 0.4429, 0.8292], ["O", 0.4373, 0.961, 0.8907], ["O", 0.8393, 0.5668, 0.6717], ["O", 0.1464, 0.5331, 0.7152], ["O", 0.1926, 0.349, 0.5857], ["O", 0.4642, 0.9629, 0.587], ["B", 0.6562, 0.5824, 0.7903], ["Ca", 0.5375, 0.9763, 0.7699], ["B", 0.7139, 0.188, 0.646], ["O", 0.2163, 0.1896, 0.6856], ["O", 0.7959, 0.4441, 0.7926], ["B", 0.172, 0.3895, 0.6401]]}, "structure_after_r2scan": {"lattice_angstrom": [[9.228, 5.328, 0.0], [-9.228, 5.328, 0.0], [0.0, 0.0, 49.458]], "sites_fractional": [["Si", 0.9977, 0.5034, 0.554], ["Si", 0.1707, 0.8353, 0.5535], ["Si", 0.9988, 0.0024, 0.5536], ["Si", 0.1694, 0.3359, 0.5533], ["Si", 0.3338, 0.6701, 0.553], ["Si", 0.3302, 0.1655, 0.5543], ["Si", 0.4948, 0.4979, 0.5548], ["Si", 0.674, 0.8388, 0.5545], ["Si", 0.4986, 0.9983, 0.5538], ["Si", 0.6652, 0.3335, 0.5539], ["Si", 0.8365, 0.6642, 0.5545], ["Si", 0.8354, 0.1617, 0.5544], ["C", 0.1659, 0.6669, 0.5407], ["C", 0.3347, 0.0014, 0.5407], ["C", 0.1652, 0.1677, 0.5409], ["C", 0.3341, 0.5037, 0.5411], ["C", 0.5043, 0.8344, 0.5413], ["C", 0.4988, 0.3341, 0.5419], ["C", 0.6668, 0.6655, 0.5438], ["C", 0.8346, 0.9995, 0.5396], ["C", 0.6674, 0.1659, 0.5429], ["C", 0.8308, 0.4981, 0.5406], ["C", 0.0021, 0.8347, 0.5426], ["C", 0.0, 0.3351, 0.543], ["Si", 0.1663, 0.6666, 0.5029], ["Si", 0.3335, 0.0003, 0.503], ["Si", 0.1659, 0.1665, 0.5031], ["Si", 0.3336, 0.501, 0.503], ["Si", 0.5013, 0.8336, 0.5032], ["Si", 0.4997, 0.3336, 0.5035], ["Si", 0.6664, 0.666, 0.5039], ["Si", 0.8334, 0.9999, 0.5026], ["Si", 0.6664, 0.166, 0.5036], ["Si", 0.8326, 0.4996, 0.503], ["Si", 0.0008, 0.8337, 0.5035], ["Si", 0.9998, 0.3335, 0.5037], ["C", 0.1667, 0.5, 0.4906], ["C", 0.3333, 0.8333, 0.4906], ["C", 0.1667, 1.0, 0.4906], ["C", 0.3333, 0.3333, 0.4906], ["C", 0.5, 0.6667, 0.4906], ["C", 0.5, 0.1667, 0.4906], ["C", 0.6667, 0.5, 0.4906], ["C", 0.8333, 0.8333, 0.4906], ["C", 0.6667, 1.0, 0.4906], ["C", 0.8333, 0.3333, 0.4906], ["C", 0.0, 0.6667, 0.4906], ["C", 0.0, 0.1667, 0.4906], ["Si", 0.1667, 0.5, 0.4523], ["Si", 0.3333, 0.8333, 0.4523], ["Si", 0.1667, 1.0, 0.4523], ["Si", 0.3333, 0.3333, 0.4523], ["Si", 0.5, 0.6667, 0.4523], ["Si", 0.5, 0.1667, 0.4523], ["Si", 0.6667, 0.5, 0.4523], ["Si", 0.8333, 0.8333, 0.4523], ["Si", 0.6667, 1.0, 0.4523], ["Si", 0.8333, 0.3333, 0.4523], ["Si", 0.0, 0.6667, 0.4523], ["Si", 0.0, 0.1667, 0.4523], ["C", 0.1667, 0.6667, 0.4395], ["C", 0.3333, 0.0, 0.4395], ["C", 0.1667, 0.1667, 0.4395], ["C", 0.3333, 0.5, 0.4395], ["C", 0.5, 0.8333, 0.4395], ["C", 0.5, 0.3333, 0.4395], ["C", 0.6667, 0.6667, 0.4395], ["C", 0.8333, 0.0, 0.4395], ["C", 0.6667, 0.1667, 0.4395], ["C", 0.8333, 0.5, 0.4395], ["C", 0.0, 0.8333, 0.4395], ["C", 0.0, 0.3333, 0.4395], ["Si", 0.1667, 0.6667, 0.4013], ["Si", 0.3333, 0.0, 0.4013], ["Si", 0.1667, 0.1667, 0.4013], ["Si", 0.3333, 0.5, 0.4013], ["Si", 0.5, 0.8333, 0.4013], ["Si", 0.5, 0.3333, 0.4013], ["Si", 0.6667, 0.6667, 0.4013], ["Si", 0.8333, 0.0, 0.4013], ["Si", 0.6667, 0.1667, 0.4013], ["Si", 0.8333, 0.5, 0.4013], ["Si", 0.0, 0.8333, 0.4013], ["Si", 0.0, 0.3333, 0.4013], ["C", 1.0, 0.5, 0.3887], ["C", 0.1667, 0.8333, 0.3887], ["C", 0.0, 0.0, 0.3887], ["C", 0.1667, 0.3333, 0.3887], ["C", 0.3333, 0.6667, 0.3887], ["C", 0.3333, 0.1667, 0.3887], ["C", 0.5, 0.5, 0.3887], ["C", 0.6667, 0.8333, 0.3887], ["C", 0.5, 1.0, 0.3887], ["C", 0.6667, 0.3333, 0.3887], ["C", 0.8333, 0.6667, 0.3887], ["C", 0.8333, 0.1667, 0.3887], ["Si", 1.0, 0.5, 0.3505], ["Si", 0.1667, 0.8333, 0.3505], ["Si", 0.0, 0.0, 0.3505], ["Si", 0.1667, 0.3333, 0.3505], ["Si", 0.3333, 0.6667, 0.3505], ["Si", 0.3333, 0.1667, 0.3505], ["Si", 0.5, 0.5, 0.3505], ["Si", 0.6667, 0.8333, 0.3505], ["Si", 0.5, 1.0, 0.3505], ["Si", 0.6667, 0.3333, 0.3505], ["Si", 0.8333, 0.6667, 0.3505], ["Si", 0.8333, 0.1667, 0.3505], ["C", 0.1667, 0.6667, 0.3377], ["C", 0.3333, 0.0, 0.3377], ["C", 0.1667, 0.1667, 0.3377], ["C", 0.3333, 0.5, 0.3377], ["C", 0.5, 0.8333, 0.3377], ["C", 0.5, 0.3333, 0.3377], ["C", 0.6667, 0.6667, 0.3377], ["C", 0.8333, 0.0, 0.3377], ["C", 0.6667, 0.1667, 0.3377], ["C", 0.8333, 0.5, 0.3377], ["C", 0.0, 0.8333, 0.3377], ["C", 0.0, 0.3333, 0.3377], ["H", 0.1667, 0.6667, 0.3161], ["H", 0.3333, 0.0, 0.3161], ["H", 0.1667, 0.1667, 0.3161], ["H", 0.3333, 0.5, 0.3161], ["H", 0.5, 0.8333, 0.3161], ["H", 0.5, 0.3333, 0.3161], ["H", 0.6667, 0.6667, 0.3161], ["H", 0.8333, 0.0, 0.3161], ["H", 0.6667, 0.1667, 0.3161], ["H", 0.8333, 0.5, 0.3161], ["H", 0.0, 0.8333, 0.3161], ["H", 0.0, 0.3333, 0.3161], ["Si", 0.9942, 0.4937, 0.0], ["Si", 0.1625, 0.831, 0.9997], ["Si", 0.0006, 0.9935, 0.9986], ["Si", 0.1705, 0.3388, 0.001], ["Si", 0.3304, 0.6607, 0.0008], ["Si", 0.3338, 0.1661, 0.9984], ["Si", 0.5037, 0.4965, 1.0], ["Si", 0.6622, 0.836, 0.9987], ["Si", 0.4997, 0.9975, 0.0014], ["Si", 0.6631, 0.3351, 0.0014], ["Si", 0.8397, 0.6721, 0.9998], ["Si", 0.8367, 0.1712, 0.0002], ["C", 0.1635, 0.6633, 0.0118], ["C", 0.3325, 0.9984, 0.0119], ["C", 0.1653, 0.1663, 0.011], ["C", 0.3385, 0.4999, 0.0134], ["C", 0.4964, 0.8298, 0.0132], ["C", 0.497, 0.3306, 0.0139], ["C", 0.6679, 0.6696, 0.0108], ["C", 0.8337, 0.0001, 0.0107], ["C", 0.6669, 0.1675, 0.0125], ["C", 0.8322, 0.5008, 0.0127], ["C", 0.0015, 0.8343, 0.0143], ["C", 0.0021, 0.3339, 0.0137], ["Si", 0.1655, 0.6659, 0.0505], ["Si", 0.3329, 0.9998, 0.0504], ["Si", 0.1662, 0.1663, 0.0501], ["Si", 0.3347, 0.4998, 0.0511], ["Si", 0.4991, 0.8321, 0.0511], ["Si", 0.4988, 0.3325, 0.0512], ["Si", 0.6669, 0.6675, 0.0501], ["Si", 0.8337, 0.9998, 0.05], ["Si", 0.6667, 0.167, 0.0509], ["Si", 0.8334, 0.5006, 0.0508], ["Si", 0.0003, 0.8337, 0.0513], ["Si", 0.0004, 0.3333, 0.0512], ["C", 0.1667, 0.5, 0.0635], ["C", 0.3333, 0.8333, 0.0635], ["C", 0.1667, 1.0, 0.0635], ["C", 0.3333, 0.3333, 0.0635], ["C", 0.5, 0.6667, 0.0635], ["C", 0.5, 0.1667, 0.0635], ["C", 0.6667, 0.5, 0.0635], ["C", 0.8333, 0.8333, 0.0635], ["C", 0.6667, 1.0, 0.0635], ["C", 0.8333, 0.3333, 0.0635], ["C", 0.0, 0.6667, 0.0635], ["C", 0.0, 0.1667, 0.0635], ["Si", 0.1667, 0.5, 0.1018], ["Si", 0.3333, 0.8333, 0.1018], ["Si", 0.1667, 1.0, 0.1018], ["Si", 0.3333, 0.3333, 0.1018], ["Si", 0.5, 0.6667, 0.1018], ["Si", 0.5, 0.1667, 0.1018], ["Si", 0.6667, 0.5, 0.1018], ["Si", 0.8333, 0.8333, 0.1018], ["Si", 0.6667, 1.0, 0.1018], ["Si", 0.8333, 0.3333, 0.1018], ["Si", 0.0, 0.6667, 0.1018], ["Si", 0.0, 0.1667, 0.1018], ["C", 0.1667, 0.6667, 0.1146], ["C", 0.3333, 0.0, 0.1146], ["C", 0.1667, 0.1667, 0.1146], ["C", 0.3333, 0.5, 0.1146], ["C", 0.5, 0.8333, 0.1146], ["C", 0.5, 0.3333, 0.1146], ["C", 0.6667, 0.6667, 0.1146], ["C", 0.8333, 0.0, 0.1146], ["C", 0.6667, 0.1667, 0.1146], ["C", 0.8333, 0.5, 0.1146], ["C", 0.0, 0.8333, 0.1146], ["C", 0.0, 0.3333, 0.1146], ["Si", 0.1667, 0.6667, 0.1527], ["Si", 0.3333, 0.0, 0.1527], ["Si", 0.1667, 0.1667, 0.1527], ["Si", 0.3333, 0.5, 0.1527], ["Si", 0.5, 0.8333, 0.1527], ["Si", 0.5, 0.3333, 0.1527], ["Si", 0.6667, 0.6667, 0.1527], ["Si", 0.8333, 0.0, 0.1527], ["Si", 0.6667, 0.1667, 0.1527], ["Si", 0.8333, 0.5, 0.1527], ["Si", 0.0, 0.8333, 0.1527], ["Si", 0.0, 0.3333, 0.1527], ["C", 1.0, 0.5, 0.1653], ["C", 0.1667, 0.8333, 0.1653], ["C", 0.0, 0.0, 0.1653], ["C", 0.1667, 0.3333, 0.1653], ["C", 0.3333, 0.6667, 0.1653], ["C", 0.3333, 0.1667, 0.1653], ["C", 0.5, 0.5, 0.1653], ["C", 0.6667, 0.8333, 0.1653], ["C", 0.5, 1.0, 0.1653], ["C", 0.6667, 0.3333, 0.1653], ["C", 0.8333, 0.6667, 0.1653], ["C", 0.8333, 0.1667, 0.1653], ["Si", 1.0, 0.5, 0.2036], ["Si", 0.1667, 0.8333, 0.2036], ["Si", 0.0, 0.0, 0.2036], ["Si", 0.1667, 0.3333, 0.2036], ["Si", 0.3333, 0.6667, 0.2036], ["Si", 0.3333, 0.1667, 0.2036], ["Si", 0.5, 0.5, 0.2036], ["Si", 0.6667, 0.8333, 0.2036], ["Si", 0.5, 1.0, 0.2036], ["Si", 0.6667, 0.3333, 0.2036], ["Si", 0.8333, 0.6667, 0.2036], ["Si", 0.8333, 0.1667, 0.2036], ["C", 0.1667, 0.6667, 0.2164], ["C", 0.3333, 0.0, 0.2164], ["C", 0.1667, 0.1667, 0.2164], ["C", 0.3333, 0.5, 0.2164], ["C", 0.5, 0.8333, 0.2164], ["C", 0.5, 0.3333, 0.2164], ["C", 0.6667, 0.6667, 0.2164], ["C", 0.8333, 0.0, 0.2164], ["C", 0.6667, 0.1667, 0.2164], ["C", 0.8333, 0.5, 0.2164], ["C", 0.0, 0.8333, 0.2164], ["C", 0.0, 0.3333, 0.2164], ["H", 0.1667, 0.6667, 0.238], ["H", 0.3333, 0.0, 0.238], ["H", 0.1667, 0.1667, 0.238], ["H", 0.3333, 0.5, 0.238], ["H", 0.5, 0.8333, 0.238], ["H", 0.5, 0.3333, 0.238], ["H", 0.6667, 0.6667, 0.238], ["H", 0.8333, 0.0, 0.238], ["H", 0.6667, 0.1667, 0.238], ["H", 0.8333, 0.5, 0.238], ["H", 0.0, 0.8333, 0.238], ["H", 0.0, 0.3333, 0.238], ["B", 0.1235, 0.6761, 0.8694], ["B", 0.7382, 0.8541, 0.7554], ["B", 0.074, 0.9086, 0.9089], ["O", 0.1425, 0.5724, 0.8788], ["O", 0.0714, 0.2046, 0.6392], ["O", 0.7502, 0.6484, 0.6443], ["O", 0.3637, 0.1067, 0.6606], ["O", 0.869, 0.3281, 0.9269], ["O", 0.718, 0.9615, 0.765], ["O", 0.8453, 0.195, 0.9673], ["O", 0.476, 0.234, 0.8889], ["O", 0.4621, 0.4881, 0.5887], ["O", 0.1751, 0.3239, 0.7686], ["B", 0.5404, 0.1536, 0.722], ["B", 0.3517, 0.8879, 0.7291], ["B", 0.7779, 0.6341, 0.8315], ["B", 0.9551, 0.771, 0.8677], ["O", 0.4164, 0.4926, 0.7573], ["O", 0.8444, 0.0054, 0.6263], ["O", 0.4692, 0.19, 0.7036], ["B", 0.9273, 0.5754, 0.6955], ["O", 0.9278, 0.5873, 0.6279], ["B", 0.2383, 0.5064, 0.9536], ["Ca", 0.4214, 0.0728, 0.9315], ["B", 0.5697, 0.9159, 0.9534], ["O", 0.8715, 0.6979, 0.9676], ["O", 0.8731, 0.7553, 0.8453], ["O", 0.8699, 0.4853, 0.7179], ["B", 0.8957, 0.4315, 0.781], ["O", 0.8637, 0.2863, 0.783], ["O", 0.348, 0.3511, 0.9061], ["O", 0.6081, 0.1422, 0.6613], ["O", 0.2002, 0.027, 0.9147], ["O", 0.6656, 0.3376, 0.5869], ["B", 0.5004, 0.1585, 0.6496], ["B", 0.4856, 0.8597, 0.9017], ["B", 0.3346, 0.8331, 0.5894], ["O", 0.9781, 0.003, 0.587], ["O", 0.5506, 0.9263, 0.9266], ["O", 0.6075, 0.7229, 0.7494], ["O", 0.8735, 0.8748, 0.7509], ["B", 0.89, 0.3233, 0.9526], ["O", 0.9731, 0.4613, 0.9671], ["O", 0.6407, 0.8547, 0.9657], ["O", 0.5512, 0.3553, 0.9282], ["O", 0.8397, 0.1293, 0.5864], ["B", 0.3754, 0.6135, 0.8201], ["O", 0.9068, 0.2804, 0.7212], ["O", 0.3404, 0.1713, 0.9658], ["O", 0.996, 0.8009, 0.9276], ["O", 0.0111, 0.8908, 0.8832], ["B", 0.2706, 0.6048, 0.6574], ["B", 0.3519, 0.1389, 0.6875], ["O", 0.2049, 0.8361, 0.5871], ["O", 0.6645, 0.5419, 0.7624], ["O", 0.1981, 0.6667, 0.6707], ["O", 0.2988, 0.7972, 0.7498], ["O", 0.4751, 0.0232, 0.7349], ["O", 0.7885, 0.6293, 0.8037], ["O", 0.0068, 0.5533, 0.7738], ["O", 0.3052, 0.8622, 0.7027], ["O", 0.316, 0.163, 0.5862], ["B", 0.8402, 0.6, 0.6476], ["O", 0.1863, 0.3698, 0.9677], ["O", 0.5075, 0.985, 0.968], ["O", 0.2272, 0.8059, 0.8575], ["O", 0.0094, 0.9668, 0.9656], ["O", 0.1728, 0.4506, 0.6548], ["Ca", 0.224, 0.567, 0.7618], ["B", 0.4564, 0.3255, 0.9067], ["B", 0.92, 0.1318, 0.6406], ["Ca", 0.1769, 0.0746, 0.619], ["O", 0.757, 0.2669, 0.6235], ["O", 0.3701, 0.5381, 0.8397], ["B", 0.0598, 0.3423, 0.7168], ["Ca", 0.9451, 0.1349, 0.7592], ["Ca", 0.0191, 0.5562, 0.9193], ["O", 0.6672, 0.5177, 0.8449], ["O", 0.4455, 0.2893, 0.8434], ["O", 0.1374, 0.8269, 0.967], ["O", 0.988, 0.5237, 0.5867], ["O", 0.6491, 0.3461, 0.9685], ["O", 0.6784, 0.252, 0.7292], ["O", 0.206, 0.5037, 0.928], ["O", 0.8555, 0.654, 0.5874], ["O", 0.3342, 0.7035, 0.5863], ["O", 0.3188, 0.636, 0.9678], ["B", 0.9229, 0.5887, 0.6006], ["O", 0.3811, 0.0531, 0.8548], ["B", 0.6466, 0.2759, 0.6114], ["Ca", 0.9208, 0.6944, 0.7537], ["O", 0.38, 0.6882, 0.7996], ["B", 0.7161, 0.2492, 0.7898], ["B", 0.1883, 0.741, 0.6916], ["O", 0.9862, 0.6617, 0.8735], ["B", 0.3387, 0.9267, 0.8686], ["O", 0.7087, 0.864, 0.5876], ["B", 0.2054, 0.2118, 0.7147], ["B", 0.5634, 0.5834, 0.7562], ["B", 0.3251, 0.4007, 0.6], ["B", 0.8183, 0.3391, 0.7218], ["O", 0.3012, 0.2645, 0.7353], ["O", 0.0517, 0.7062, 0.7015], ["O", 0.5455, 0.4185, 0.8034], ["O", 0.602, 0.1344, 0.7964], ["B", 0.8427, 0.0031, 0.5967], ["O", 0.5188, 0.2262, 0.6254], ["O", 0.5161, 0.4775, 0.9667], ["Ca", 0.601, 0.7085, 0.627], ["O", 0.4942, 0.7583, 0.8894], ["Ca", 0.1765, 0.1939, 0.9379], ["Ca", 0.3258, 0.532, 0.8866], ["B", 0.2949, 0.3549, 0.7553], ["B", 0.4344, 0.1933, 0.8627], ["B", 0.0032, 0.8218, 0.9566], ["O", 0.4018, 0.6723, 0.6474], ["O", 0.8482, 0.1785, 0.6569], ["B", 0.5661, 0.3932, 0.955], ["O", 0.3108, 0.3741, 0.6275], ["O", 0.0819, 0.2218, 0.7133], ["B", 0.5504, 0.409, 0.831], ["O", 0.4058, 0.9284, 0.8927], ["O", 0.853, 0.5414, 0.6726], ["O", 0.1571, 0.4774, 0.7193], ["O", 0.1967, 0.3513, 0.5863], ["O", 0.4642, 0.9628, 0.587], ["B", 0.6774, 0.5005, 0.79], ["Ca", 0.5013, 0.9167, 0.7792], ["B", 0.7379, 0.1961, 0.6475], ["O", 0.2266, 0.1376, 0.6937], ["O", 0.7503, 0.4022, 0.787], ["B", 0.1843, 0.3503, 0.641]]}, "definitions": "The barrier for holes is the channel's valence edge less the insulator's, and that for electrons is the insulator's conduction edge less the channel's. By our own rule, the glass's valence edge passes over one filled level for every 20 anions, which in oxides usually puts it 0.2 to 0.7 eV under the highest, and with nitrogen can put it further. Its conduction edge passes over up to as many empty levels that are spread over fewer than ten atoms.", "run_times": ["r²SCAN and HSE06 on the channel's crystal (8 atoms): 8 s on 16 vCPUs (Intel Xeon).", "melt, quench and vibrations of the glass with PET-MAD, 6 runs (132 atoms): 2,603 to 2,771 s each on 4 vCPUs (AMD EPYC).", "r²SCAN relaxation of the glass in the DFT code, 6 runs (132 atoms): 469 to 1,040 s each on 16 vCPUs (Intel Xeon).", "levels of the glass in the DFT code, once with HSE06 and twice with dielectric-dependent PBE0, 6 runs (132 atoms): 248 to 482 s each on 16 vCPUs (AMD EPYC, Intel Xeon).", "melt and quench of the insulator on the channel with PET-MAD, 10 runs (300 atoms): 703 to 1,943 s each on 16 vCPUs (AMD EPYC, Intel Xeon).", "r²SCAN relaxation of the stack in the DFT code, 10 runs (396 atoms): 259 to 639 s each on 16 vCPUs (AMD EPYC, Intel Xeon)."]}